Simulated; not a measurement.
{"series": "The step along [001] between (110) terraces, on the (750) faces of bcc crystals", "what_changes": "the crystal", "about": "These values are gathered from the members' own records, and the series may have further members that aren't given here. A pair of members is compared in the methods that have both. The methods disagree on it if two put it in opposite orders, each by more than any stated margin, and it's otherwise too close to tell if one is within that margin. Signs are counted likewise. A percentage is null where the mean size is within the margin. Agreement between methods doesn't show that they're right.", "quantities": [{"quantity": "the step's energy, in meV/Å", "methods_and_checks": ["Single points in VASP on PBEsol's structures, each stretched to the method's own bulk lattice, at 0 K and with no reconstruction. The slabs are about 18 Å thick, with 0.3 eV of smearing. The method missed our check against 13 measured step energies: r²SCAN+rVV10 was within 20% on Cu, Ag, Pt and Pb, but far off on TiN(111) and Nb(110). Its dipoles were 28% and 76% under two measured ones."], "members": [{"member": "Mo", "r²SCAN+rVV10": 232.0, "PBEsol": 216.0, "RPBE": 188.2, "LDA": 219.7}, {"member": "Ta", "r²SCAN+rVV10": 137.8, "PBEsol": 145.0, "RPBE": 113.8, "LDA": 153.3}, {"member": "W", "r²SCAN+rVV10": 319.4, "PBEsol": 296.9, "RPBE": 267.7, "LDA": 298.8}], "agreement": {"margin": 3.0, "all methods": {"on_each_member's_sign": {"agree": 3, "disagree": 0}, "on_each_pair's_order": {"agree": 3, "disagree": 0}}, "PBEsol against r²SCAN+rVV10": {"on_each_member's_sign": {"agree": 3, "disagree": 0}, "on_each_pair's_order": {"agree": 3, "disagree": 0}, "mean_difference": -10.4, "mean_absolute_difference_as_percent_of_the_mean_size": 6.6, "mean_absolute_difference_in_changes_between_members_as_percent_of_their_mean_size": 16.4}, "RPBE against r²SCAN+rVV10": {"on_each_member's_sign": {"agree": 3, "disagree": 0}, "on_each_pair's_order": {"agree": 3, "disagree": 0}, "mean_difference": -39.8, "mean_absolute_difference_as_percent_of_the_mean_size": 17.3, "mean_absolute_difference_in_changes_between_members_as_percent_of_their_mean_size": 15.3}, "LDA against r²SCAN+rVV10": {"on_each_member's_sign": {"agree": 3, "disagree": 0}, "on_each_pair's_order": {"agree": 3, "disagree": 0}, "mean_difference": -5.8, "mean_absolute_difference_as_percent_of_the_mean_size": 7.0, "mean_absolute_difference_in_changes_between_members_as_percent_of_their_mean_size": 19.9}}}, {"quantity": "the step's dipole, in debye for each period", "methods_and_checks": ["Single points in VASP on PBEsol's structures, each stretched to the method's own bulk lattice, at 0 K and with no reconstruction. The slabs are about 18 Å thick, with 0.3 eV of smearing. The method missed our check against 13 measured step energies: r²SCAN+rVV10 was within 20% on Cu, Ag, Pt and Pb, but far off on TiN(111) and Nb(110). Its dipoles were 28% and 76% under two measured ones."], "members": [{"member": "Mo", "r²SCAN+rVV10": 0.27, "PBEsol": 0.253, "RPBE": 0.248, "LDA": 0.242}, {"member": "Ta", "r²SCAN+rVV10": 0.509, "PBEsol": 0.455, "RPBE": 0.469, "LDA": 0.426}, {"member": "W", "r²SCAN+rVV10": 0.32, "PBEsol": 0.281, "RPBE": 0.289, "LDA": 0.261}], "agreement": {"margin": 0.02, "all methods": {"on_each_member's_sign": {"agree": 3, "disagree": 0}, "on_each_pair's_order": {"agree": 2, "disagree": 0, "too_close_to_tell": 1}}, "PBEsol against r²SCAN+rVV10": {"on_each_member's_sign": {"agree": 3, "disagree": 0}, "on_each_pair's_order": {"agree": 3, "disagree": 0}, "mean_difference": -0.0367, "mean_absolute_difference_as_percent_of_the_mean_size": 10.0, "mean_absolute_difference_in_changes_between_members_as_percent_of_their_mean_size": 15.5}, "RPBE against r²SCAN+rVV10": {"on_each_member's_sign": {"agree": 3, "disagree": 0}, "on_each_pair's_order": {"agree": 3, "disagree": 0}, "mean_difference": -0.031, "mean_absolute_difference_as_percent_of_the_mean_size": 8.5, "mean_absolute_difference_in_changes_between_members_as_percent_of_their_mean_size": 7.5}, "LDA against r²SCAN+rVV10": {"on_each_member's_sign": {"agree": 3, "disagree": 0}, "on_each_pair's_order": {"agree": 2, "disagree": 0, "too_close_to_tell": 1}, "mean_difference": -0.0567, "mean_absolute_difference_as_percent_of_the_mean_size": 15.5, "mean_absolute_difference_in_changes_between_members_as_percent_of_their_mean_size": 23.0}}}]}